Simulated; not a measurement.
{"formula": "TiSn9O20", "space_group": "C2/m", "property": "orbital make-up of the electronic states", "method": {"name": "r²SCAN, with Löwdin's projections of the states", "program": "our DFT code", "known_error": "In our tests on 61 crystals, our DFT code and VASP agreed within 0.05 eV on a centre and 1 point on a share nine times in ten, but another choice of orbitals often changes a share by 10 to 60% of itself, and typically moves a centre by 0.1 eV, or by 0.3 for an early metal's d and 0.7 for a metal's p."}, "notes": ["Our DFT code projects the states on free atoms' orbitals, made orthogonal by Löwdin's method, and our own script averages over energy, so counts and shares are approximate.", "A shell's centre is the mean energy of the middle 80% of its filled states, over all its element's atoms, and its marks are the means around their 10% and 90% points. Its count includes its share of the bonds, so a formally empty shell has one too.", "What a shell has below the lowest energy that is counted, as in the 2s bands of N, O and F, is left out, so its count can be short.", "Energies are from the valence-band top, and states are counted down to −12 eV, or −17 for Sn 5s. A shell may have gaps between its marks, so its centre is a mean and needn't be a level. Weight in a distant band can pull a mark far out, and the centre too.", "The shares of the highest filled and the lowest empty state are means over any states that are degenerate with them. Those within 0.3 eV can differ, since a flatter band nearby can outweigh that state.", "The rest of the states lies in shells that aren't named, such as most elements' outer s, or in no orbital, as between the atoms. Most metals' empty p shells aren't projected on, so their neighbours' counts and shares take in part of that weight.", "These states are calculated without spin–orbit coupling, which would split Sn 5p.", "The remaining notes are on the crystal's structure and ground state.", "The gap in r²SCAN is typically 20 to 30% too narrow, by our tests."], "structure": {"cell": {"a": 14.379, "b": 6.705, "c": 7.425, "beta": 92.48}, "sites": [["Ti", "2a", 0, 0, 0], ["Sn", "2c", 0, 0, 0.5], ["Sn", "4i", 0.1976, 0, 0.1988], ["Sn", "4i", 0.1994, 0, 0.7015], ["Sn", "4i", 0.3992, 0, 0.4013], ["Sn", "4i", 0.4012, 0, 0.9022], ["O", "4g", 0, 0.2987, 0], ["O", "4i", 0.0565, 0, 0.2469], ["O", "4i", 0.1329, 0, 0.9428], ["O", "4i", 0.2599, 0, 0.4554], ["O", "4i", 0.338, 0, 0.1451], ["O", "4i", 0.4618, 0, 0.6567], ["O", "8j", 0.1009, 0.1946, 0.5952], ["O", "8j", 0.1999, 0.3056, 0.1976]], "relaxed_in": "r²SCAN", "starting_structure": "a calculated one from the Materials Project"}, "values": {"filled_shells": {"Ti 3d": {"electrons_per_atom": 1.9, "centre_eV": -3.23, "lower_mark_eV": -5.4, "upper_mark_eV": -1.6}, "Sn 5s": {"electrons_per_atom": 0.6, "centre_eV": -6.7, "lower_mark_eV": -8.0, "upper_mark_eV": -4.5}, "Sn 5p": {"electrons_per_atom": 0.9, "centre_eV": -3.98, "lower_mark_eV": -5.7, "upper_mark_eV": -2.3}, "O 2p": {"electrons_per_atom": 5.0, "centre_eV": -2.5, "lower_mark_eV": -5.7, "upper_mark_eV": -0.8}}, "shares_within_0.3_eV_of_the_valence_band_top_percent": {"O 2p": 99, "Sn 5p": 1, "the rest": 1}, "shares_within_0.3_eV_of_the_conduction_band_bottom_percent": {"Sn 5s": 55, "O 2p": 11, "Ti 3d": 2, "Sn 5p": 2, "the rest": 30}, "shares_of_the_highest_filled_state_percent": {"O 2p": 100}, "shares_of_the_lowest_empty_state_percent": {"Sn 5s": 59, "O 2p": 7, "Ti 3d": 1, "the rest": 33}}, "ground_state": {"method": "r²SCAN", "program": "our DFT code", "energy_above_hull_meV_per_atom": 11, "magnetic_order": "none"}, "run_times": {"this_property": ["Our DFT code, r²SCAN single point with density of states (30 atoms, 4×4×4 k-mesh, 648-point k-mesh for the density of states): 59 s on 16 vCPUs (AMD EPYC)."]}}